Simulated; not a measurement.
{"formula": "BaPt4Bi12", "space_group": "Im-3", "property": "plasma frequency and Fermi velocity", "method": {"name": "r²SCAN+rVV10", "program": "The DFT code and BoltzTraP2 26.3.1", "known_error": "In our tests on 28 metals, its plasma frequencies missed the measured ones by 13% in the median and were mostly too high, most of all in the magnets Fe and FeSn, at 1.7 and 2.6 times the measured."}, "notes": ["BoltzTraP2 interpolated the bands from 3513 irreducible k-points. The sums over the Fermi surface are at 300 K, without spin–orbit coupling. The plasma frequency is Drude's, unscreened. All electrons are taken to have one mean free path λ, which isn't calculated. Correlations that make electrons heavier are left out."], "structure": {"cell": {"a": 9.948}, "sites": [["Ba", "2a", 0, 0, 0], ["Pt", "8c", 0.25, 0.25, 0.25], ["Bi", "24g", 0, 0.1597, 0.3403]], "relaxed_in": "r²SCAN+rVV10", "starting_structure": "a calculated one from the Alexandria database"}, "values": {"plasma_frequency_eV": 3.62, "rms_fermi_velocity_1e5_m_per_s": 5.32, "resistivity_times_mean_free_path_1e-16_ohm_m2": 22.1}, "ground_state": {"method": "r²SCAN+rVV10", "program": "dft", "energy_above_hull_meV_per_atom": 33, "magnetic_order": "none"}, "notes_on_the_results": {"notes": ["On their own k-mesh, these sums have 0.51 states per eV and atom at the Fermi level."]}, "run_times": {"this_property": ["r²SCAN+rVV10 single point with band energies, 17 runs (17 atoms, 5×5×5 k-mesh): from 11 s (bands at 18 k-points) to 1.7 min (bands at 879 k-points) on 16 vCPUs (AMD EPYC), summing to 17 min.", "BoltzTraP2, band interpolation and Boltzmann transport, 6 runs (17 atoms, 6 bands): from 4 s (18 irreducible k-points) to 26 s (1,269 irreducible k-points) on 4 vCPUs (AMD EPYC), summing to 54 s.", "BoltzTraP2, band interpolation and Boltzmann transport (17 atoms, 6 bands, 3,513 irreducible k-points): 1.8 min on 32 vCPUs (AMD EPYC).", "Together these used 5.5 vCPU-hours."]}}